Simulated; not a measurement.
{"formula": "Sc6C2AsSe3", "space_group": "C2/m", "property": "optical response and colour of a metal", "method": {"name": "r²SCAN", "program": "dft", "known_error": "In our tests on 21 metals, its reflectance near 633 nm missed the measured one by 4 percentage points in the median, but by 19 to 28 in copper, TiN and AuAl₂, and in an earlier test by 38 in VN."}, "notes": ["The spectrum is that of independent particles, without local fields or spin–orbit coupling. The free electrons' damping isn't calculated, but taken as 0.1 eV. The transitions between bands are smeared by 0.1 eV, and their lifetimes, which would smooth peaks and dips, are left out.", "A reflectance is a flat surface's at normal incidence, and the colour is that of its mirror reflection in daylight. They and ε are means over polarisations. The film is free-standing and has that mean ε, and the sunlight is AM1.5G. The sphere is far smaller than the wavelength, and a value for a range is a mean over photon energy.", "The lowest plasmon is taken as the first energy at which ε₁ rises through zero with an ε₂ under 2, or under 5 if that zero is sharp. The strongest peak of energy loss can lie far higher."], "structure": {"cell": {"a": 16.221, "b": 3.622, "c": 7.508, "beta": 104.86}, "sites": [["Sc", "4i", 0.1711, 0, 0.1296], ["Sc", "4i", 0.1809, 0, 0.5585], ["Sc", "4i", 0.4761, 0, 0.7403], ["C", "4i", 0.3291, 0, 0.6602], ["As", "2a", 0, 0, 0], ["Se", "2c", 0, 0, 0.5], ["Se", "4i", 0.338, 0, 0.1676]], "relaxed_in": "r²SCAN", "starting_structure": "a calculated one from the Alexandria database"}, "values": {"unscreened_plasma_energy_of_free_electrons_eV": 2.84, "least_unscreened_plasma_energy_over_polarisations_eV": 2.31, "polarisation_of_plasmon_and_onset": "in the direction in which the crystal conducts best", "lowest_plasmon_eV": 0.92, "interband_onset_eV": null, "width_of_clear_window_above_plasmon_eV": 0.11, "reflectance_percent": {"450 nm": 34, "550 nm": 40, "633 nm": 39, "650 nm": 38}, "permittivity_at_633_nm": {"ε1": 15, "ε2": 8.0}, "interband_ε2": {"0.5 eV": 2.6, "0.75 eV": 0.8, "1 eV": 0.95, "1.25 eV": 1.2, "1.5 eV": 1.3, "2 eV": 8.7, "3 eV": 9.7, "5 eV": 10}, "colour_CIELAB": {"L*": 69, "a*": -2, "b*": 5, "C*": 5}, "sunlight_absorbed_by_an_opaque_piece_percent": 65, "daylight_through_a_10_nm_film_percent": 36, "width_of_hyperbolic_range_eV": 0.0, "absorption_of_a_small_sphere_in_water_um2_per_um3": {"400 to 700 nm": 9.7, "700 to 1350 nm": 2.3}, "mean_interband_ε2_from_800_to_2500_nm": 1.2}, "ground_state": {"method": "r²SCAN", "program": "dft", "energy_above_hull_meV_per_atom": 22, "magnetic_order": "none"}, "notes_on_the_results": {"notes": ["The free electrons' plasma energy is 2.84 eV (3.3 along b, 2.9 at 44° from c and 2.3 at 29° from a). The plasmon is given for light polarised in the direction in which the crystal conducts best. With the transitions between bands, the lowest plasmon lies at 0.92 eV, where that polarisation's ε₁ rises through zero and ε₂, with the free electrons' part, is 2.0. With such a loss a zero counts only if its width is under a fifth of its energy, and this one's width is 0.13 eV, which depends on the assumed damping.", "Up to 8 eV, the mean ε₂ of the transitions between bands has local peaks of 12 at 2.3 eV and 10 at 3.2 eV. For light polarised in the direction in which the crystal conducts best, the ε₂ of the transitions between bands is already over 1 at 0.3 eV, the lowest energy that is looked at, so no onset is given. But it falls under 1 higher up. Counting only energies below 5 eV, it stays there longest from 0.47 eV, and that stretch ends at 1.03 eV. It stays under 1 from the plasmon up to 1.03 eV, which is a clear window of 0.11 eV.", "Between 0.5 and 5 eV, a small sphere of it in water absorbs with its most prominent peak at 0.74 eV, where its cross-section for each volume is 23 μm² per μm³ and ε is −2.9 + 1.9i for the polarisation that absorbs most. By 5 eV that cross-section has risen further, to 40. The sphere's plasmon needs ε₁ near −3.5 and a small ε₂.", "From 5.38 eV to 6.38 eV, ε₁ is negative for one polarisation and positive for another, and that is the widest of several such stretches. But to count as hyperbolic it has to be larger in size than ε₂ in both, and no such range is 0.05 eV wide. Within that stretch it comes nearest at 5.96 eV, where ε is −1.0 + 7.2i at 45° from a and 1.4 + 7.4i at 30° from c."]}, "run_times": {"this_property": ["r²SCAN single point with independent-particle optics (12 atoms, 288 k-points, 163 bands, k·p interpolation between the k-points): 60 s on 16 vCPUs (AMD EPYC)."]}}